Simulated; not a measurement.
{"formula": "BaTaNbS6", "space_group": "P3", "property": "large polarons", "method": {"name": "r²SCAN+rVV10, by Fröhlich's model and Feynman's solution of it, from the band masses, the Born charges and the vibrations at Γ, with the response to a field in r²SCAN", "program": "dft", "known_error": "In our tests on six simple semiconductors and halides, the electrons' coupling lay within 20% of the value that follows from measurements in five (listed by Devreese, arXiv:cond-mat/0004497) and was half of it in CuCl (whose measured phonon we took from memory), and holes, edges of d or f bands and compounds of Pb, Bi or Po weren't tested."}, "notes": ["Spin–orbit coupling is left out. Where an edge is made of the levels of Ta, other than s levels, it can change that carrier's mass severalfold, and the other values change with the mass.", "Masses are in electron masses, at the polar phonons' energy from each band edge, and α is the Fröhlich coupling. The model leaves out short-range forces, which can trap a carrier whatever its α.", "The remaining notes are on the crystal's structure and ground state.", "The gap in r²SCAN+rVV10 is typically 20 to 30% too narrow, by our tests."], "caution": "Some of these results are doubtful; see the notes after them.", "structure": {"cell": {"a": 6.335, "c": 6.305}, "sites": [["Ba", "1a", 0, 0, 0], ["Ta", "1b", "1/3", "2/3", 0.3879], ["Nb", "1c", "2/3", "1/3", 0.4125], ["S", "3d", 0.0043, 0.3545, 0.6054], ["S", "3d", 0.478, 0.4741, 0.1413]], "relaxed_in": "r²SCAN+rVV10", "starting_structure": "a calculated one from the Alexandria database"}, "values": {"electron_frohlich_coupling": 2.09, "electron_polaron_binding_meV": 52, "electron_polaron_mass_m_e": 2.1, "hole_frohlich_coupling": 1.87, "hole_polaron_binding_meV": 46, "hole_polaron_mass_m_e": 1.7, "mean_longitudinal_polar_phonon_meV": 24}, "ground_state": {"method": "r²SCAN+rVV10", "program": "dft", "energy_above_hull_meV_per_atom": 69, "magnetic_order": "none"}, "notes_on_the_results": {"notes": ["ε∞ is 8.37 and ε₀ is 18.8, and 1/ε∞ − 1/ε₀, as a mean over directions, is 0.0679. The longitudinal polar modes that screen most lie between 8 and 46 meV. One mean stands for them only roughly.", "Electrons, at M: the conductivity mass is 1.3, and α uses ⟨√m⟩² = 1.5. Summed over the polar modes, α is 2.09, and with a mean phonon of 24 meV the length √(ħ/2mω) is 10.4 Å. The polaron is bound by 52.0 meV, and its mass is 2.1. By direction and band, the masses run from about 0.74 to 2.8 or more, so one mass stands for them only roughly.", "Holes, at Γ: the conductivity mass is 1.2, and α uses ⟨√m⟩² = 1.1, over 2 bands. Summed over the polar modes, α is 1.87, and with a mean phonon of 24 meV the length √(ħ/2mω) is 11.8 Å. The polaron is bound by 45.9 meV, and its mass is 1.7. The bands' mixing, which is left out, would make the polaron heavier. By direction and band, the masses run from about 0.41 to 2.3 or more, so one mass stands for them only roughly.", "With so narrow a calculated gap, ε∞ and a light band's mass can be far off, and the polarons' values with them.", "The remaining notes are on the crystal's structure and ground state.", "The crystal's relaxation moved far from the starting structure."]}, "run_times": {"this_property": ["r²SCAN+rVV10 finite-difference Γ-point phonons with their ground state (9 atoms, 5×5×5 k-mesh): 55 s on 16 vCPUs (AMD EPYC).", "r²SCAN DFPT permittivity and Born charges with their ground state (9 atoms, 5×5×5 k-mesh, further k-points of its own for the field's response): 12 s on 16 vCPUs (Intel Xeon).", "r²SCAN+rVV10 single point with band energies, 2 runs (9 atoms, 4×4×4 k-mesh): 10 s (bands at 77 k-points) and 25 s (bands at 189 k-points) on 16 vCPUs (Intel Xeon).", "Together these used 27 vCPU-minutes."]}}